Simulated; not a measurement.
{"formula": "GeI2", "space_group": "P-3m1", "property": "the band gap in LAK, TASK, mTASK or HLE17, semilocal stand-ins for a hybrid", "method": {"name": "a meta-GGA made for gaps, starting from the crystal as relaxed in r²SCAN+rVV10", "program": "VASP 6.6.1", "settings": {"functional": "HLE17"}, "run_in": "HLE17", "in_general": "Each meta-GGA is self-consistent on the ground state's structure and magnetic order, without spin–orbit coupling. Against measured gaps, our mean signed errors for s–p semiconductors and for insulators over 4.5 eV were: TASK +0.1 and −0.5 eV, mTASK +0.4 and +0.5, LAK −0.2 and −2.4, HLE17 −0.3 and −1.7, and r²SCAN −0.6 and −2.5. All were low for oxides with empty d shells, and TASK averaged −0.7 in oxides and fluorides. VASP gives the levels, and our own scripts find the band edges. Any check in GPAW calls Libxc through a wrapper of our own for LAK and HLE17, and makes some of its PAW files afresh.", "caveats": ["HLE17's authors scaled its exchange and correlation empirically, partly to match semiconductors' measured band gaps, and this crystal may have been among those used."]}, "structure": {"cell": {"a": 4.223, "c": 6.895}, "sites": [["Ge", "1a", 0, 0, 0], ["I", "2d", "1/3", "2/3", 0.2534]], "relaxed_in": "r²SCAN+rVV10", "starting_structure": "a calculated one from the Materials Cloud three-dimensional crystals database, as copied in the data set Massive Atomic Diversity"}, "values": {"band_gap_in_HLE17_in_eV": 2.57, "excess_of_the_least_direct_gap_over_the_band_gap_in_HLE17_in_eV": 0.03}, "notes_on_the_results": {"notes": ["Band gap in HLE17, by VASP, on the structure that r²SCAN+rVV10 gave: 2.57 eV, indirect, from a point near k = (0.11, 0.01, 0.4) to A. At their nearest, the two edges' k-points lie 0.22 Å⁻¹ apart. The least direct gap is 2.60 eV, at A. Here k is in the reciprocal axes of the conventional cell.", "Band gap in r²SCAN+rVV10 itself, by our DFT code in the ground state: 2.19 eV, indirect, from a point near k = (0.1, 0, 0.42) to A."]}, "run_times": {"this_calculation": ["VASP, HLE17 ground state and band-edge search (3 atoms, 144 k-points): 76 s on 16 vCPUs (Intel Xeon)."]}}